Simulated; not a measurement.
{"formula": "Sr4ZrN4", "space_group": "P-1", "property": "Seebeck coefficient against doping and temperature", "of": {"carriers": "holes"}, "method": {"name": "Boltzmann equation at a constant relaxation time, on HSE06's bands with spin–orbit coupling, as our own script fitted them to its levels and r²SCAN's", "program": "The DFT code and BoltzTraP2 26.3.1", "known_error": "In our only tests with gaps over 1 eV in r²SCAN, on three oxides and TiCoSb, whose gaps reach 2.2 eV, it fell short of all 14 measured coefficients, typically by a third. Our checks add no k-points between the lines that a note describes, so a value can occasionally be off by several times what they show, above all where many bands cross near an edge, as in a supercell."}, "notes": ["Each mass is that of one parabolic band with as many holes and the same conductivity or Seebeck coefficient.", "The values without an axis are for grains of all orientations side by side. In so low a symmetry the axes are the conductivity's principal ones, which are found anew at each doping and temperature.", "While one sign of carrier conducts, the coefficient depends on how the relaxation time changes with energy, and not on its length. The second set of values has scattering in proportion to the density of states, which in doped crystals missed measurements by more, nearly always falling short, and sometimes had the wrong sign.", "The highest power factor is sought among the dopings of 10¹⁷ to 10²¹ per cm³ that give the coefficient the carriers' own sign, and leave the Fermi level within 0.5 eV of the gap.", "Doping only moves the Fermi level in the static crystal's bands, which is crude at 10²¹ per cm³. Phonon drag and polarons are left out, and whether the crystal can be so doped or so heated isn't calculated.", "The remaining notes are on the crystal's structure and ground state.", "The gap in r²SCAN is typically 20 to 30% too narrow, by our tests."], "structure": {"cell": {"a": 6.48, "b": 6.47, "c": 9.686, "alpha": 79.84, "beta": 71.52, "gamma": 67.68}, "sites": [["Sr", "2i", 0.0199, 0.2693, 0.4283], ["Sr", "2i", 0.0934, 0.7552, 0.1794], ["Sr", "2i", 0.2624, 0.2518, 0.0181], ["Sr", "2i", 0.4546, 0.2338, 0.6059], ["Zr", "2i", 0.3481, 0.7156, 0.7595], ["N", "2i", 0.1391, 0.516, 0.804], ["N", "2i", 0.2037, 0.9718, 0.6159], ["N", "2i", 0.3235, 0.4826, 0.3692], ["N", "2i", 0.3399, 0.8691, 0.9347]], "relaxed_in": "r²SCAN", "starting_structure": "a calculated one from the Materials Project"}, "values": {"net_doping_per_cm3": [1e+18, 1e+19, 1e+20, 1e+21], "seebeck_coefficient_microvolt_per_K": {"300 K": [616, 418, 229, 71], "600 K": [709, 511, 315, 133], "900 K": [763, 565, 367, 178]}, "seebeck_coefficient_with_scattering_by_density_of_states_microvolt_per_K": {"300 K": [531, 334, 153, 14], "600 K": [637, 439, 244, 69], "900 K": [696, 499, 302, 116]}, "seebeck_coefficient_by_axis_microvolt_per_K": {"best conducting": {"300 K": [607, 410, 221, 94], "600 K": [732, 534, 338, 156], "900 K": [780, 582, 384, 192]}, "second": {"300 K": [634, 437, 248, 57], "600 K": [694, 496, 298, 111], "900 K": [746, 547, 350, 161]}, "third": {"300 K": [603, 405, 212, 41], "600 K": [688, 490, 294, 116], "900 K": [752, 554, 357, 174]}}, "conductivity_over_relaxation_time_1e18_per_ohm_m_s": {"300 K": [0.015, 0.15, 1.5, 9.9], "600 K": [0.0098, 0.098, 0.95, 7.3], "900 K": [0.0068, 0.067, 0.66, 5.6]}, "conductivity_over_relaxation_time_by_axis_1e18_per_ohm_m_s": {"best conducting": {"300 K": [0.02, 0.2, 1.9, 13], "600 K": [0.012, 0.12, 1.2, 11], "900 K": [0.0095, 0.095, 0.94, 8.4]}, "second": {"300 K": [0.016, 0.16, 1.6, 12], "600 K": [0.012, 0.12, 1.1, 8.0], "900 K": [0.0074, 0.074, 0.72, 5.8]}, "third": {"300 K": [0.0095, 0.094, 0.88, 4.6], "600 K": [0.0052, 0.052, 0.5, 3.4], "900 K": [0.0033, 0.033, 0.32, 2.6]}}, "undoped_seebeck_coefficient_microvolt_per_K": {"900 K": -827}, "undoped_seebeck_coefficient_with_scattering_by_density_of_states_microvolt_per_K": {"900 K": -985}, "undoped_seebeck_coefficient_by_axis_microvolt_per_K": {"best conducting": {"900 K": -824}, "second": {"900 K": -840}, "third": {"900 K": -816}}, "undoped_conductivity_over_relaxation_time_1e18_per_ohm_m_s": {"900 K": 0.00014}, "undoped_conductivity_over_relaxation_time_by_axis_1e18_per_ohm_m_s": {"best conducting": {"900 K": 0.00017}, "second": {"900 K": 0.00014}, "third": {"900 K": 0.00011}}, "undoped_carriers_of_each_sign_per_cm3": {"900 K": 2000000000000000.0}, "fermi_level_below_the_valence_band_top_eV": {"300 K": [-0.12, -0.06, 0.01, 0.11], "600 K": [-0.31, -0.19, -0.07, 0.08], "900 K": [-0.53, -0.35, -0.17, 0.03]}, "conductivity_mass_in_electron_masses": {"300 K": [1.8, 1.8, 1.9, 2.9], "600 K": [2.9, 2.9, 3.0, 3.8], "900 K": [4.2, 4.2, 4.3, 5.0]}, "seebeck_mass_in_electron_masses": {"300 K": [2.6, 2.6, 2.6, 2.4], "600 K": [2.7, 2.7, 2.7, 2.6], "900 K": [2.7, 2.7, 2.7, 2.6]}, "highest_power_factor_over_relaxation_time_1e10_W_per_m_K2_s": {"300 K": 8.7, "600 K": 14, "900 K": 18}, "doping_at_that_power_factor_per_cm3": {"300 K": 2e+20, "600 K": 5e+20, "900 K": 9e+20}, "seebeck_coefficient_at_that_power_factor_microvolt_per_K": {"300 K": 162, "600 K": 181, "900 K": 184}, "gap_of_these_bands_eV": 1.76}, "ground_state": {"method": "r²SCAN", "program": "dft", "energy_above_hull_meV_per_atom": 0, "magnetic_order": "none"}, "notes_on_the_results": {"notes": ["The bands are r²SCAN's, corrected by a fit to HSE06's own levels at 37 k-points. Near the edges the fit misses a point that is left out of it by about 5 meV, on average.", "The bands have a gap of 1.76 eV, against a gap of 1.27 eV in r²SCAN with spin–orbit coupling.", "Within 0.3 eV of their top, the valence bands have maxima at the zone-boundary point k = (0.5, 0.5, 0) (one valley), at the zone-boundary point k = (0, 0, 0.5) (one valley, 0.02 eV lower) and at a point near k = (0.4, 0.38, 0.25) (2 valleys, 0.27 eV lower). Here k is in the reciprocal axes of the conventional cell. Valleys with a barrier of under 15 meV between them count as one. Where two bands cross, the interpolation can make the crossing look like a valley.", "The sums count the calculated bands' states within 1.2 eV of the band edges, with BoltzTraP2's limit on the Fermi function's argument (fd._FD_XMAX) set to 60. For the second set, our script finds the mean squared velocity at each energy in bins of 0.005 meV, on up to eight randomly shifted k-meshes.", "BoltzTraP2 interpolated the bands from 1,396 k-points that symmetry leaves distinct, and misses further points near the edges by about 1 meV. The crystal's lattice planes lie up to 9.2 Å apart, so each k-point near a band edge was put on a line of 16 across the zone, at right angles to those planes. As a check, the sums were repeated with lines of half as many, and with a Fourier series that is smoother from one line to the next, each time with other random shifts. That changes the given tables of Seebeck coefficients and conductivities by 2% or less, with a coefficient's size taken as at least 86 μV/K and at most 500.", "The undoped values hang on the gap, and the coefficient above all on the assumption that electrons and holes have the same relaxation time. At 900 K they hold only for a perfect crystal, since a real one's defects can outnumber so few carriers. At 300 and 600 K so few carriers cross the gap that they aren't given."]}, "run_times": {"this_property": ["r²SCAN+SOC single point with band energies, 5 runs (18 atoms, 32 k-points): from 20 s (bands at 7 k-points) to 71 s (bands at 58 k-points) on 16 vCPUs (AMD EPYC), summing to 3.8 min.", "Gaussian-process model of a hybrid's correction to the bands, 3 runs: 2 to 3 s each on 4 vCPUs (Intel Xeon), summing to 8 s.", "HSE06+SOC single point with band energies, 2 runs (18 atoms, 12 k-points, light settings): 2.2 min (bands at 12 k-points) and 3.0 min (bands at 18 k-points) on 16 vCPUs (AMD EPYC).", "r²SCAN+SOC single point with band energies, 12 runs (18 atoms, 32 k-points): from 62 s (bands at 102 k-points) to 2.6 min (bands at 101 k-points) on 16 vCPUs (Intel Xeon), summing to 23 min.", "BoltzTraP2, band interpolation and Boltzmann transport, 3 runs (18 atoms, 15 bands): from 30 s to 41 s (both of those: 1,396 irreducible k-points) on 4 vCPUs (Intel Xeon), summing to 1.8 min.", "BoltzTraP2, band interpolation and search for valleys (18 atoms, 15 bands, 186 irreducible k-points): 3 s on 4 vCPUs (Intel Xeon).", "Together these used 8.6 vCPU-hours."]}}